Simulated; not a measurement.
{"formula": "Cs2RbRhF6", "space_group": "Fm-3m", "property": "spin–orbit splittings at the band edges", "method": {"name": "r²SCAN with spin–orbit coupling", "program": "dft", "known_error": "In our tests on 11 semiconductors with no atom heavier than tellurium, r²SCAN's split-off energies were typically 5% under the measured ones (in Carrier and Wei, arXiv:cond-mat/0403409), while its gaps are usually too narrow, and its spin splittings have had only one test against measurement (Sakano et al., arXiv:1205.3005)."}, "notes": ["The bands, and so the gap, were made self-consistent with spin–orbit coupling, with no atom moved.", "The crystal has an inversion, which with time reversal keeps every level twofold, so no band's spins are split.", "The remaining notes are on the crystal's structure and ground state.", "In our tests on compounds of Rh, Ir, Pd, Pt or Au with oxygen or a halogen, the gap in r²SCAN was typically 30 to 50% narrower than HSE06's, which may itself be too wide."], "structure": {"cell": {"a": 9.25}, "sites": [["Cs", "8c", 0.25, 0.25, 0.25], ["Rb", "4a", 0, 0, 0], ["Rh", "4b", 0.5, 0.5, 0.5], ["F", "24e", 0.2853, 0, 0]], "relaxed_in": "r²SCAN", "starting_structure": "a calculated one from the Open Quantum Materials Database"}, "values": {"r²SCAN_gap_without_the_coupling_eV": 2.8, "r²SCAN_gap_with_the_coupling_eV": 2.69, "valence_top_at": "X", "conduction_bottom_at": "X", "valence_split_off_energy_eV": 0.24, "valence_spin_splitting_meV": 0, "valence_spin_splitting_coefficient_α_eV_Å": 0, "conduction_spin_splitting_meV": 0, "conduction_spin_splitting_coefficient_α_eV_Å": 0}, "ground_state": {"method": "r²SCAN", "program": "dft", "energy_above_hull_meV_per_atom": 0, "magnetic_order": "none"}, "notes_on_the_results": {"notes": ["Without the coupling, the valence edge at X has three levels within 132 meV. With it, the second pair of levels there lies 207 meV lower than the first, and the third 308 meV lower. That fits one threefold level which the crystal field has split, with a split-off energy of 238 meV, though the levels' orbitals weren't examined. The coupling has the reverse of its sign in p orbitals, so papers often give this energy a minus sign.", "Without the coupling, the conduction edge isn't a threefold level that lies clear of the other bands, so it gets no split-off energy."]}, "run_times": {"this_property": ["r²SCAN+SOC single point with band energies (10 atoms, 4×4×4 k-mesh, with a search for the band edges over many further k-points): 9 s on 16 vCPUs (AMD EPYC)."]}}